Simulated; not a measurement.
{"formula": "LiSr2Fe2N3", "space_group": "C2/c", "property": "Bader charges", "method": {"name": "r²SCAN, with Bader's analysis of the density", "program": "our DFT code", "known_error": "In our tests on over 100 crystals, our DFT code's and VASP's mean charges of an element differed by 0.01 e in the median, and by about 0.3 e at most, in perchlorates, where our DFT code's match a calculation with all the electrons."}, "notes": ["Sites are numbered by element in the order of the structure's list, and are given only where an element's atoms differ by 0.05 e or more.", "A Bader charge is not an oxidation state: in a salt it's usually smaller, and in an alloy it also counts how the atoms share the space.", "Our own script averages the atoms' charges, and gives any maximum of the density on a bond between two like atoms of a non-metal or metalloid to those atoms.", "The remaining notes are on the crystal's structure and ground state.", "r²SCAN can choose the wrong magnetic order, or give one to a crystal that really has none."], "caution": "The crystal's structure or ground state is in some doubt; see the notes after the results.", "structure": {"cell": {"a": 6.56, "b": 11.387, "c": 6.558, "beta": 93.45}, "sites": [["Li", "4e", 0, 0.1855, 0.25], ["Sr", "8f", 0.2452, 0.0664, 0.901], ["Fe", "8f", 0.1305, 0.2956, 0.6076], ["N", "4e", 0, 0.5878, 0.25], ["N", "8f", 0.1375, 0.1389, 0.5152]], "relaxed_in": "r²SCAN", "starting_structure": "a calculated one from the Materials Project"}, "values": {"mean_charges_e": {"Li": 0.85, "Sr": 1.45, "Fe": 0.63, "N": -1.67}, "charges_of_unlike_sites_e": {"N1": -1.63, "N2": -1.69}, "mean_basin_volumes_Å3": {"Li": 3.5, "Sr": 18.4, "Fe": 16.0, "N": 16.7}}, "ground_state": {"method": "r²SCAN", "program": "our DFT code", "energy_above_hull_meV_per_atom": 0, "magnetic_order": "antiferromagnetic"}, "notes_on_the_results": {"notes": ["The remaining notes are on the crystal's structure and ground state.", "Without a U, the gap in r²SCAN of a compound with moments on an open d shell can be several times too narrow."]}, "run_times": {"this_property": ["Our DFT code, r²SCAN single point with Bader charges (16 atoms, 180 k-points, spin-polarised): 51 s on 16 vCPUs (AMD EPYC)."]}}